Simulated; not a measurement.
{"formula": "Ba2Ag3Ga4Sn", "space_group": "P-4m2", "property": "optical response and colour of a metal", "method": {"name": "r²SCAN", "program": "dft", "known_error": "In our tests on 21 metals, its reflectance near 633 nm missed the measured one by 4 percentage points in the median, but by 19 to 28 in copper, TiN and AuAl₂, and in an earlier test by 38 in VN."}, "notes": ["The spectrum is that of independent particles, without local fields or spin–orbit coupling. The free electrons' damping isn't calculated, but taken as 0.1 eV. The transitions between bands are smeared by 0.1 eV, and their lifetimes, which would smooth peaks and dips, are left out.", "A reflectance is a flat surface's at normal incidence, and the colour is that of its mirror reflection in daylight. They and ε are means over polarisations. The film is free-standing and has that mean ε, and the sunlight is AM1.5G. The sphere is far smaller than the wavelength, and a value for a range is a mean over photon energy.", "r²SCAN puts the filled d bands of Ag too high, so any transitions from them begin too low, in a true metal by some tenths of an eV.", "The lowest plasmon is taken as the first energy at which ε₁ rises through zero with an ε₂ under 2, or under 5 if that zero is sharp. The strongest peak of energy loss can lie far higher. Over 8 eV ε₁ often grazes zero, so the plasmon can be many eV wide, and another zero could have counted. Its energy hasn't been tested against measurement."], "structure": {"cell": {"a": 4.581, "c": 11.429}, "sites": [["Ba", "2g", 0, 0.5, 0.2575], ["Ag", "1a", 0, 0, 0], ["Ag", "2g", 0, 0.5, 0.6235], ["Ga", "1c", 0.5, 0.5, 0.5], ["Ga", "1d", 0, 0, 0.5], ["Ga", "2g", 0, 0.5, 0.8579], ["Sn", "1b", 0.5, 0.5, 0]], "relaxed_in": "r²SCAN", "starting_structure": "a calculated one from the Alexandria database"}, "values": {"unscreened_plasma_energy_of_free_electrons_eV": 4.29, "least_unscreened_plasma_energy_over_polarisations_eV": 2.83, "polarisation_of_plasmon_and_onset": "across c", "lowest_plasmon_eV": 11.18, "interband_onset_eV": null, "reflectance_percent": {"450 nm": 53, "550 nm": 55, "633 nm": 57, "650 nm": 58}, "permittivity_at_633_nm": {"ε1": -6.1, "ε2": 18}, "interband_ε2": {"0.5 eV": 72, "0.75 eV": 62, "1 eV": 30, "1.25 eV": 18, "1.5 eV": 18, "2 eV": 17, "3 eV": 11, "5 eV": 5.3}, "plasmonic_quality_−ε1/ε2_at_633_nm": 0.33, "colour_CIELAB": {"L*": 79, "a*": 2, "b*": 3, "C*": 3}, "sunlight_absorbed_by_an_opaque_piece_percent": 38, "daylight_through_a_10_nm_film_percent": 29, "width_of_hyperbolic_range_eV": 0.0, "absorption_of_a_small_sphere_in_water_um2_per_um3": {"400 to 700 nm": 19, "700 to 1350 nm": 6.5}, "mean_interband_ε2_from_800_to_2500_nm": 39}, "ground_state": {"method": "r²SCAN", "program": "dft", "energy_above_hull_meV_per_atom": 70, "magnetic_order": "none"}, "notes_on_the_results": {"notes": ["The free electrons' plasma energy is 4.29 eV (4.9 across c and 2.8 along c). The plasmon is given for light polarised across c, where the crystal conducts best. With the transitions between bands, the lowest plasmon lies at 11.18 eV, where that polarisation's ε₁ rises through zero and ε₂, with the free electrons' part, is 0.84.", "For light polarised across c, the ε₂ of the transitions between bands is already over 1 at 0.3 eV, the lowest energy that is looked at, so no onset is given. A clear window, in which it stays under 1 just above the plasmon, is looked for only where the plasmon lies under 5 eV.", "At 633 nm, by axis, ε is −8.6 + 23i across c and −1.2 + 9.8i along c. Depending on the polarisation, it reflects 64% across c and 45% along c, a contrast of 19 points.", "The absorption of a small sphere of it in water has no strong, clear peak between 0.5 and 5 eV, but rises to 98 μm² per μm³ by 5 eV. The sphere's plasmon needs ε₁ near −3.5 and a small ε₂.", "From 2.03 eV to 3.64 eV, ε₁ is negative for one polarisation and positive for another, and that is the widest of several such stretches. But to count as hyperbolic it has to be larger in size than ε₂ in both, and no such range is 0.05 eV wide. Within that stretch it comes nearest at 3.04 eV, where ε is −5.7 + 11i across c and 1.6 + 11i along c."]}, "run_times": {"this_property": ["r²SCAN single point with independent-particle optics (10 atoms, 256 k-points, 128-point k-mesh for the optics, 151 bands, k·p interpolation between the k-points): 2.4 min on 4 vCPUs (AMD EPYC)."]}}